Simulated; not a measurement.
{"material": "amorphous SiO₂/largely crystalline HfO₂ with an oxide layer of 50% Dy and 50% Pa", "family": "dipole layers between amorphous silica and largely crystalline hafnia", "design": {"dopant": "Dy", "codopant": "Pa", "share": 50}, "added_cations_1e14_per_cm2": {"Dy": 3.63, "Pa": 3.63}, "method": "Learned potentials made this structure. NEP89 quenched the two films, and PET-MAD relaxed them, and then, with every mass set to 25 u, melted the middle of the stack at 5000 K, held it at 3200 K for 4.5 ps, cooled it to 1400 K in 9 ps and then to 100 K, and relaxed it. r²SCAN in our DFT code at 500 eV (PAW, Γ point, dipole correction) then relaxed it for up to 12 steps, towards 0.12 eV/Å. Atoms tagged 0 stayed where the potentials put them, and those tagged 2 moved as one body. The undoped stacks' and crystalline oxides' values were calculated beforehand in our DFT code, with the same PAW files. A threshold shift is the vacuum step of a blank, which is the same stack with a layer of HfO₂, less this stack's. The learned potential is poor for open 4f shells, so it melted Y in place of Dy, and only the DFT relaxation tells the two apart. There Dy is trivalent, with its 4f electrons held in the core, so their levels are left out of the gap.", "check_against_measurements": "This method missed its check: for six elements, differences between mean shifts were 0.32 V off, where 0.25 was allowed and predicting no change gives 0.44. That supports a large change's direction, and not its size. The other quantities are unchecked. Measured with Dy alone, in other stacks: about −0.25 V from a 1 nm cap, of which an unknown share reached the interface (Van Elshocht et al., Journal of Vacuum Science and Technology B 27, 209, 2009). No measured shift was compared for Pa.", "limits": "There is no silicon channel, gate metal or fixed charge, and the layer was put at the interface by hand. The potentials have no explicit long-range electrostatics. PET-MAD's energies favour large dipoles more than r²SCAN's do, so it probably exaggerates differences between layers. The slab's free faces can set its gap. The melt's height is fixed by an assumed volume for each oxide, which the added thickness mostly repeats.", "note": "This is one small glass. Its step scatters from glass to glass by 0.6 to 1.2 V, depending on the layer, so only the mean of many is a prediction. A state's shares are as our DFT code divides it among the atoms, and another division would give other shares.", "caution": "Some of these results are doubtful; see the notes after them.", "zero_of_the_shifts": "The blank only adds HfO₂ to HfO₂, which should shift nothing, yet its vacuum step lies 0.26 ± 0.05 V from that of the stack with no layer, for an unknown cause. So the zero of these shifts is unsure by about that much, and those from the blank were mostly more negative than the measured ones. This layer's mean shift is negative from the blank and positive from the stack with no layer, so the calculation doesn't show which way it moves a threshold.", "threshold_shift_of_all_cells_V": {"mean": -0.192, "standard_error": 0.068, "cells": 128, "mean_from_the_stack_with_no_layer": 0.073}, "r2SCAN": {"vacuum_step_hafnia_less_silica_eV": -0.865, "slab_gap_eV": 2.825, "highest_filled_state_shares": {"O": 0.95, "Si": 0.0, "Hf": 0.05, "Dy": 0.0, "Pa": 0.0}, "lowest_empty_state_shares": {"O": 0.1, "Si": 0.0, "Hf": 0.0, "Dy": 0.0, "Pa": 0.9}, "threshold_shift_V": -0.103, "largest_force_left_eV_per_angstrom": 0.085, "dopants": {"Dy": {"effective_coordination_number": 5.19, "oxygen_bond_angstrom": 2.28, "share_of_its_oxygens_on_Si": 0.6, "share_of_its_oxygens_on_Hf": 0.35}, "Pa": {"effective_coordination_number": 5.64, "oxygen_bond_angstrom": 2.201, "share_of_its_oxygens_on_Si": 0.28, "share_of_its_oxygens_on_Hf": 0.5}}, "Si_O_Si_bridges": 42, "oxygens_on_one_Si": 12, "O_O_bonds": 0}, "structure_from_the_learned_potentials": {"cell_angstrom": [10.5, 10.5, 30.0], "elements": "O O O Si O O Si O O Si Si Si O O Si Si O Si O Si O Si Si Si O O Si O Si O O O Si Si O O Si O O Si O O Si O O O O O O O O O O Si O Si Si O O Si O O O O O O O O Si O O O O Hf Hf O O O O O O O O Hf Hf O O Hf O O O Hf O O O O Hf Hf O O O O Hf O Hf O O O Hf O Hf Hf O O O O O Hf Hf Hf O O O Hf Hf O O Hf O Hf O O O Hf O Hf O O O O Hf O Hf O O O O O Dy Pa Pa Pa O Pa O O Dy O O O Dy O O O Dy O O O", "tags": "011011110011110001000010000011011101011110111101000011001110011110001010212112212221211212111111112222111222212212111221122122111222221121122211111111111111111111111111", "positions_angstrom": [[9.99, 1.163, 5.595], [7.451, 1.241, 11.262], [1.686, 1.938, 17.07], [6.334, 0.602, 7.385], [10.221, 8.088, 9.529], [10.262, 4.77, 12.256], [7.033, 2.799, 11.508], [6.663, 8.36, 13.633], [8.33, 4.993, 8.088], [7.31, 4.896, 9.352], [0.196, 1.57, 9.414], [4.254, 7.794, 10.113], [8.269, 9.288, 10.844], [0.265, 2.781, 10.482], [10.016, 8.405, 7.976], [2.273, 7.023, 7.205], [2.165, 5.665, 6.307], [9.868, 6.11, 13.098], [5.89, 4.426, 8.671], [10.462, 2.546, 6.384], [2.137, 4.033, 8.376], [7.879, 7.685, 6.162], [4.555, 5.918, 15.293], [8.198, 4.75, 6.471], [9.816, 9.944, 7.475], [5.176, 10.099, 6.833], [4.969, 8.501, 7.055], [7.59, 0.715, 6.366], [5.109, 1.603, 13.106], [7.21, 6.158, 10.285], [8.616, 7.689, 7.599], [5.424, 2.61, 11.847], [0.86, 3.764, 11.607], [9.71, 8.517, 10.996], [2.608, 6.528, 8.73], [7.617, 3.536, 10.201], [9.007, 10.452, 6.15], [1.507, 2.833, 12.738], [5.409, 7.104, 16.071], [7.928, 0.221, 10.106], [2.488, 0.441, 11.936], [3.49, 7.952, 6.61], [5.284, 9.024, 12.989], [9.378, 7.261, 11.988], [9.361, 0.75, 9.682], [3.643, 1.834, 13.741], [8.546, 9.016, 5.398], [7.528, 3.735, 12.747], [6.987, 0.029, 8.75], [0.841, 7.789, 7.254], [8.214, 6.169, 5.628], [1.482, 3.083, 6.024], [4.089, 6.114, 10.362], [2.149, 1.407, 13.218], [6.249, 7.796, 6.317], [5.566, 3.624, 7.272], [2.786, 5.2, 9.598], [4.094, 8.861, 14.025], [1.409, 0.467, 9.586], [2.477, 4.132, 6.792], [10.492, 2.224, 7.967], [6.144, 1.988, 14.312], [2.938, 8.808, 10.337], [0.51, 9.338, 11.525], [5.554, 5.601, 13.982], [5.664, 2.043, 7.585], [4.088, 3.887, 6.644], [4.992, 8.235, 8.644], [1.861, 9.967, 10.82], [6.736, 4.058, 6.224], [1.983, 4.727, 10.892], [9.41, 3.754, 6.041], [3.576, 0.404, 22.588], [9.129, 0.383, 20.383], [2.164, 5.66, 23.073], [2.733, 3.651, 18.798], [2.435, 9.122, 20.952], [8.785, 2.162, 24.553], [8.786, 9.158, 24.554], [2.44, 5.587, 20.847], [1.049, 0.411, 22.788], [6.3, 3.912, 22.788], [0.727, 9.162, 24.6], [1.156, 7.055, 15.878], [10.08, 0.41, 24.18], [7.773, 0.48, 18.83], [3.1, 6.637, 15.302], [2.165, 9.16, 23.073], [7.739, 2.113, 20.944], [8.786, 5.662, 24.555], [8.399, 2.726, 15.591], [9.232, 3.851, 20.49], [0.042, 0.292, 18.645], [6.256, 2.413, 17.197], [7.675, 5.758, 20.87], [7.842, 7.489, 18.796], [3.866, 7.39, 20.475], [6.471, 2.172, 19.334], [8.828, 7.405, 22.596], [3.535, 9.158, 24.546], [8.828, 0.406, 22.597], [0.726, 2.161, 24.601], [1.277, 9.115, 19.241], [2.578, 7.448, 18.949], [1.164, 5.687, 19.128], [6.301, 0.413, 22.788], [3.575, 3.908, 22.59], [1.047, 3.91, 22.785], [4.828, 7.41, 24.175], [0.165, 3.863, 19.02], [7.416, 9.162, 23.081], [2.163, 2.162, 23.073], [10.25, 2.029, 20.612], [5.974, 2.161, 24.601], [7.704, 9.17, 20.861], [5.299, 0.449, 18.98], [10.193, 5.676, 20.671], [4.828, 0.41, 24.173], [10.08, 3.91, 24.179], [1.275, 2.104, 19.104], [2.442, 2.156, 20.906], [1.05, 7.41, 22.787], [6.301, 7.412, 22.79], [3.833, 3.896, 20.479], [4.828, 3.91, 24.174], [5.975, 5.66, 24.602], [7.827, 3.863, 19.032], [6.434, 9.21, 19.24], [9.582, 7.712, 16.069], [7.415, 2.162, 23.08], [3.533, 2.159, 24.543], [3.535, 5.662, 24.545], [0.728, 5.659, 24.6], [10.08, 7.41, 24.179], [4.975, 9.144, 20.71], [9.138, 7.426, 20.441], [3.577, 7.406, 22.588], [5.238, 3.87, 18.882], [8.672, 10.39, 15.783], [8.825, 3.909, 22.597], [7.415, 5.661, 23.082], [5.975, 9.163, 24.601], [3.874, 0.408, 20.515], [1.162, 5.642, 17.129], [1.685, 8.946, 16.642], [4.994, 2.188, 20.764], [1.28, 0.71, 14.339], [4.608, 4.443, 15.973], [6.832, 6.527, 12.317], [7.64, 7.585, 15.907], [7.126, 4.003, 14.919], [6.52, 5.648, 18.969], [0.548, 6.574, 14.035], [6.89, 0.716, 16.214], [6.496, 9.144, 17.054], [4.696, 0.531, 16.207], [0.428, 0.354, 16.241], [5.184, 8.146, 11.504], [4.979, 5.651, 20.65], [5.428, 0.089, 12.621], [3.984, 8.944, 16.131], [7.445, 5.549, 16.586], [8.432, 5.972, 13.93], [2.577, 0.304, 19.012], [3.813, 2.646, 16.959], [0.061, 7.436, 18.929], [5.29, 7.463, 18.886], [10.261, 9.197, 20.676]]}, "structure_after_r2SCAN": {"cell_angstrom": [10.5, 10.5, 30.0], "elements": "O O O Si O O Si O O Si Si Si O O Si Si O Si O Si O Si Si Si O O Si O Si O O O Si Si O O Si O O Si O O Si O O O O O O O O O O Si O Si Si O O Si O O O O O O O O Si O O O O Hf Hf O O O O O O O O Hf Hf O O Hf O O O Hf O O O O Hf Hf O O O O Hf O Hf O O O Hf O Hf Hf O O O O O Hf Hf Hf O O O Hf Hf O O Hf O Hf O O O Hf O Hf O O O O Hf O Hf O O O O O Dy Pa Pa Pa O Pa O O Dy O O O Dy O O O Dy O O O", "tags": "011011110011110001000010000011011101011110111101000011001110011110001010212112212221211212111111112222111222212212111221122122111222221121122211111111111111111111111111", "positions_angstrom": [[9.99, 1.163, 5.595], [7.414, 1.141, 11.214], [2.062, 1.356, 16.545], [6.334, 0.602, 7.385], [10.274, 8.082, 9.513], [10.227, 4.7, 12.005], [7.096, 2.708, 11.461], [6.661, 8.552, 13.485], [8.33, 4.993, 8.088], [7.31, 4.896, 9.352], [0.231, 1.482, 9.358], [4.263, 7.736, 10.071], [8.316, 9.229, 10.82], [0.398, 2.638, 10.459], [10.016, 8.405, 7.976], [2.273, 7.023, 7.205], [2.165, 5.665, 6.307], [10.035, 6.022, 12.922], [5.89, 4.426, 8.671], [10.462, 2.546, 6.384], [2.137, 4.033, 8.376], [7.879, 7.685, 6.162], [5.045, 5.574, 14.909], [8.198, 4.75, 6.471], [9.816, 9.944, 7.475], [5.176, 10.099, 6.833], [4.969, 8.501, 7.055], [7.59, 0.715, 6.366], [5.096, 1.551, 12.967], [7.248, 6.177, 10.25], [8.616, 7.689, 7.599], [5.475, 2.636, 11.802], [0.914, 3.704, 11.529], [9.799, 8.542, 10.972], [2.608, 6.528, 8.73], [7.632, 3.536, 10.2], [9.007, 10.452, 6.15], [1.522, 2.862, 12.757], [5.94, 6.719, 15.676], [7.949, 0.153, 10.074], [2.559, 0.587, 11.701], [3.49, 7.952, 6.61], [5.222, 9.005, 12.839], [9.504, 7.27, 11.95], [9.379, 0.711, 9.684], [3.645, 1.804, 13.714], [8.546, 9.016, 5.398], [7.83, 3.349, 12.75], [6.987, 0.029, 8.75], [0.841, 7.789, 7.254], [8.214, 6.169, 5.628], [1.482, 3.083, 6.024], [4.114, 6.062, 10.308], [2.151, 1.39, 13.065], [6.249, 7.796, 6.317], [5.566, 3.624, 7.272], [2.815, 5.182, 9.575], [4.041, 8.676, 13.84], [1.419, 0.351, 9.422], [2.477, 4.132, 6.792], [10.492, 2.224, 7.967], [6.159, 1.806, 14.173], [2.966, 8.772, 10.316], [0.58, 9.386, 11.488], [5.889, 5.317, 13.532], [5.664, 2.043, 7.585], [4.088, 3.887, 6.644], [4.992, 8.235, 8.644], [1.922, 9.968, 10.719], [6.736, 4.058, 6.224], [2.053, 4.665, 10.874], [9.41, 3.754, 6.041], [4.103, -0.093, 22.09], [9.628, -0.1, 19.878], [2.69, 5.163, 22.575], [3.344, 2.988, 18.214], [2.943, 8.606, 20.444], [9.311, 1.665, 24.055], [9.313, 8.661, 24.056], [2.941, 5.07, 20.309], [1.575, -0.086, 22.29], [6.826, 3.415, 22.29], [1.253, 8.664, 24.102], [1.642, 6.627, 15.516], [10.607, -0.087, 23.682], [8.25, 0.04, 18.302], [3.585, 6.249, 14.997], [2.691, 8.663, 22.576], [8.271, 1.594, 20.459], [9.312, 5.165, 24.057], [8.61, 2.017, 15.231], [9.785, 3.318, 20.004], [0.498, -0.224, 18.17], [6.57, 1.974, 16.766], [8.176, 5.365, 20.371], [8.36, 7.134, 18.231], [4.357, 6.92, 19.987], [6.953, 1.712, 18.886], [9.354, 6.908, 22.098], [4.061, 8.661, 24.048], [9.355, -0.091, 22.099], [1.253, 1.664, 24.103], [1.785, 8.627, 18.734], [3.1, 6.954, 18.407], [1.644, 5.217, 18.647], [6.827, -0.084, 22.29], [4.102, 3.411, 22.092], [1.574, 3.413, 22.287], [5.355, 6.913, 23.677], [0.731, 3.368, 18.548], [7.943, 8.665, 22.583], [2.689, 1.665, 22.575], [10.787, 1.517, 20.103], [6.501, 1.664, 24.103], [8.228, 8.692, 20.38], [5.79, -0.014, 18.544], [10.677, 5.185, 20.166], [5.354, -0.087, 23.676], [10.607, 3.413, 23.681], [1.803, 1.594, 18.567], [2.958, 1.663, 20.406], [1.576, 6.913, 22.289], [6.828, 6.915, 22.292], [4.321, 3.386, 19.974], [5.355, 3.413, 23.676], [6.501, 5.163, 24.104], [8.348, 3.366, 18.606], [6.892, 8.765, 18.828], [10.166, 7.289, 15.878], [7.941, 1.665, 22.582], [4.06, 1.662, 24.046], [4.062, 5.165, 24.047], [1.254, 5.162, 24.102], [10.607, 6.913, 23.681], [5.466, 8.68, 20.278], [9.658, 6.974, 19.957], [4.104, 6.909, 22.09], [5.806, 3.446, 18.53], [8.905, 9.541, 15.414], [9.352, 3.412, 22.099], [7.942, 5.164, 22.584], [6.501, 8.666, 24.103], [4.36, -0.055, 20.032], [1.605, 5.119, 16.646], [2.118, 8.504, 16.349], [5.507, 1.708, 20.324], [1.247, 0.493, 13.981], [5.188, 4.093, 15.601], [7.033, 6.718, 12.263], [8.216, 7.283, 15.855], [7.431, 3.604, 14.806], [7.0, 5.162, 18.593], [0.886, 6.336, 13.684], [7.241, 0.266, 15.784], [6.78, 8.779, 16.704], [5.052, 0.054, 15.766], [0.708, -0.264, 15.867], [5.229, 8.095, 11.4], [5.467, 5.186, 20.208], [5.212, 0.06, 12.385], [4.433, 8.464, 15.936], [7.912, 5.096, 16.386], [8.657, 5.911, 13.834], [3.077, -0.21, 18.508], [4.152, 2.08, 16.191], [0.566, 6.947, 18.46], [5.797, 7.004, 18.468], [10.773, 8.716, 20.191]]}, "notes_on_the_results": {"known_limit": "Where our DFT code holds a lanthanide's 4f shell in the core, it uses pslibrary's PAW files with an added f projector. That projector was set by agreement with VASP, so a repeat in VASP isn't wholly independent. "}, "run_times": ["melt and quench of 2 cells with the learned potential PET-MAD, 64 runs (168 atoms): 2,068 to 5,717 s each on 4 vCPUs (AMD EPYC, Intel Xeon).", "r²SCAN relaxation in our DFT code, 128 runs (168 atoms): 324 to 1,745 s each on 16 vCPUs (AMD EPYC, Intel Xeon).", "HSE06 single point in our DFT code, 4 runs (168 atoms): 558 to 1,203 s each on 16 vCPUs (AMD EPYC, Intel Xeon)."]}